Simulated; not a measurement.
{"formula": "TlF", "space_group": "Pbcm", "property": "relaxed structure and formation energy", "method": {"name": "r²SCAN+rVV10", "program": "our DFT code", "known_error": "On layered crystals in our tests, it missed measured formation enthalpies by 0.08 eV per atom and volumes by 1.9% on average; but in 131 F-rich crystals, r²SCAN+rVV10, mostly without a U, made every volume smaller than the measured one, by 6% on average. Its competing phases and elements may have used any of our builds. Put on one zero, their energies agreed within 0.13 meV per atom in nine of ten, but about one magnetic run in fifty ended in another state."}, "notes": ["A learned potential took the relaxation's first steps, and DFT finished it. No distortion of lower symmetry was looked for, except any that an order of spins or orbitals brings, so the crystal may be unstable against one.", "The values with spin–orbit coupling rest on a further run, with no atom moved. All the others leave it out. In our tests on six compounds, our DFT code and VASP differed by 0.01 eV per atom on average in the coupling's effect on the formation energy.", "The hull is built from a list of measured and predicted phases of these elements, in the same method. Most of those were relaxed by a learned potential and then loosely by DFT, which in a few left the potential's cell as it was.", "Without spin–orbit coupling, which lowers free atoms of Tl, Pb, Bi and Po, the cohesive energy is too high.", "The formation energy is relative to hcp Tl and F₂ molecules.", "Without spin–orbit coupling, the gap in r²SCAN+rVV10 of a halide of Tl or Pb is typically about 10% too narrow.", "With spin–orbit coupling a gap in r²SCAN+rVV10 is usually too narrow, so it needn't be nearer the real one than the gap without."], "values": {"formation_energy_eV_per_atom": -1.889, "energy_above_hull_meV_per_atom": 0, "cohesive_energy_eV_per_atom": 3.51, "band_gap_eV": 3.11, "gap_is_direct": false, "least_direct_gap_eV": 3.33, "density_g_per_cm3": 9.07, "volume_Å3_per_atom": 20.45, "magnetic_order": "none", "formation_energy_with_spin_orbit_eV_per_atom": -1.805, "band_gap_with_spin_orbit_eV": 2.95, "least_direct_gap_with_spin_orbit_eV": 3.17, "dimensions_of_bonding": 2, "is_polar": false, "nearest_neighbours_Å": {"Tl–F": 2.43}, "neighbours": {"Tl": "4 F (1 at 2.43, 1 at 2.51 and 2 at 2.66 Å) [TlF₄, all to one side, with angles of 75, 76, 80 and 141°; 1 more F at 3.09 Å]", "F": "4 Tl (1 at 2.43, 1 at 2.51 and 2 at 2.66 Å)"}, "shortest_distances_of_other_pairs_Å": {"Tl–Tl": 3.58}, "lowest_mixture_of_other_formulas": [{"formula": "Tl3F4", "space_group": "R-3m", "share_of_atoms": 0.875, "formation_energy_eV_per_atom": -1.886, "structure_is_from": "Alexandria"}, {"formula": "Tl", "share_of_atoms": 0.125}], "energy_above_that_mixture_meV_per_atom": -239}, "measured": ["Measured at an unlisted temperature: a = 6.096 Å, b = 5.489 Å and c = 5.183 Å (Berastegui and Hull, Journal of Solid State Chemistry 150, 266, 2000; COD 1520823). The relaxed volume is 5.7% smaller. In the measured cell, the relaxed fractional coordinates put every atom within 0.05 Å of its measured place.", "Measured: cohesive energy 582 kJ/mol (heats of formation).", "Measured: density 8.23 g/cm³ (277 K).", "Measured: density 8.36 g/cm³ (orthorhombic).", "Measured: density 8.36 g/cm³ (293 K).", "Measured: formation enthalpy -325 kJ/mol (298 K).", "Measured: formation enthalpy -74 kcal/mol (298 K).", "Measured: formation enthalpy -324.7 kJ/mol (298 K).", "Measured: volume 21.68 Å³/atom (diffraction)."], "structure": {"cell": {"a": 6.051, "b": 5.384, "c": 5.022}, "sites": [["Tl", "4d", 0.2384, 0.0132, 0.25], ["F", "4d", 0.3637, 0.5689, 0.25]], "relaxed_in": "r²SCAN+rVV10", "before_relaxation": {"source": "a measured one from the Crystallography Open Database", "space_group": "Pbcm", "cell": {"a": 6.096, "b": 5.489, "c": 5.183}, "sites": [["Tl", "4d", 0.245, 0.0096, 0.25], ["F", "4d", 0.3593, 0.5628, 0.25]]}}, "notes_on_the_results": {"notes": ["Its volume ends 6% smaller than in the measured structure from which it began. The calculation leaves out thermal and zero-point expansion.", "Through its 4 F, Tl shares edges with 4 Tl, and corners with 4 Tl (Tl–F–Tl 115 to 141°).", "The strongest bonds, judged by their lengths, form layers, and the shortest contact between those is Tl–F at 3.66 Å.", "Another structure of this formula, one from the Materials Project in space group P4/nmm, lies 2 meV per atom above the crystal, which counts as a tie, and has nearly the same volume.", "The relaxed crystal is itself among the listed phases, one from the Materials Project, and the Materials Project or the COD lists a sample in its space group.", "No moments survive from a start with parallel spins.", "The band gap is indirect, from the zone-boundary point k = (0, 0.5, 0) to a point near k = (0.5, 0.43, 0.4). The least direct gap lies at a point near k = (0.5, 0.44, 0.39). Here k is in the reciprocal axes of the conventional cell."]}, "run_times": {"relaxation_and_ground_state": ["Our DFT code, r²SCAN+rVV10 single point, 2 runs (8 atoms): 5 s (36 k-points) and 11 s (54 k-points, spin-polarised) on 4 vCPUs (AMD EPYC).", "Our DFT code, r²SCAN+rVV10 relaxation (8 atoms, 54 k-points, 8 steps): 15 s on 4 vCPUs (AMD EPYC).", "Our DFT code, r²SCAN+rVV10 relaxation (8 atoms, 240 k-points, 5 steps): 8 s on 16 vCPUs (AMD EPYC).", "Our DFT code, r²SCAN+rVV10 single point with band energies, 5 runs (8 atoms, 54 k-points): from 6 s (bands at 10 k-points) to 11 s (bands at 95 k-points) on 4 vCPUs (AMD EPYC), summing to 42 s.", "Our DFT code, r²SCAN+rVV10+SOC single point with band energies, 2 runs (8 atoms, 36 k-points): 6 s (bands at 16 k-points) and 7 s (with a search for the band edges over many further k-points) on 16 vCPUs (AMD EPYC).", "Together these used 10 vCPU-minutes."]}}